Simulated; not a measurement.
{"what": "The passage of one N atom through graphene with a divacancy whose 4 rim atoms each carry one H.", "series": ["Non-metal atoms through graphene with a divacancy whose 4 rim atoms each carry one H (the atom changes)", "N atoms through openings in graphene (the opening changes)"], "method": "Plane-wave PAW DFT in VASP 6.6.1, with Gaussian smearing of 0.05 eV, and a correction of the energy for the cell's dipole. Structures, and every value that names no other method, are from r²SCAN+rVV10 on a shifted 2×2 k-mesh, at its own lattice constant. Structures, paths and vibrations are on quicker settings (450 eV, coarser grids and softer datasets), and the values under energies are single points at 500 eV. At each minimum and top the next lower total moment was tried too. So was the next higher, if the free guest and the empty sheet have that much, if moments were opposed, or if the gap for turning a spin was under 1.2 eV. Where a low-lying state had two or more unpaired electrons on separate atoms, one start with those opposed was tried as well. The values of HSE06+D3(BJ), rev-vdW-DF2, RPBE+D3(0) are single points at those structures, from r²SCAN+rVV10's lowest spin state and any of another total within 0.4 eV, and not their own minima or saddles. D3 is added by the library dftd3, with no three-body term. Each value under energies includes the change that r²SCAN+rVV10 gave on a shifted 4×4 k-mesh. The periodic cell is neutral, with one guest, and the sheet free-standing, with no substrate or field. Spin is collinear, with no spin–orbit coupling. Energies are static, with no zero-point or thermal terms, except where they say so.", "search": "The learned potential PET-MAD-S 1.6 proposed the structures: it dropped the atom on up to ten spots of each face (or of one, where they're alike) and put it at 16 random places in the sheet, all within 2.5 Å of the defect's middle, and relaxed 2 ways through, of which 1 had its minima relaxed in DFT. The minima and tops given here were then relaxed in r²SCAN+rVV10, with every atom free and the cell fixed, by our own optimiser. A hop's images were roughly relaxed across it, each with a spring to its proposed place, and its saddle was then converged with no spring. A saddle's order was tested only in the guest's own vibrations. The atom was also dropped into the widest channel in r²SCAN+rVV10 itself, and straight over the potential's best landing if that lay within the sheet and no other drop had reached it. The path is the lowest over all those hops, which may be joined through copies by symmetry. Hops that looked far lower than the highest weren't climbed. No path was tried on which the atom stays behind in place of one of the sheet's, or carries one away, so a lower route may exist.", "lab_check": "This kind missed its only measured barrier: r²SCAN+rVV10 gives 4.2 eV for H through flat graphene, four times the 1.0 eV that one lab infers for it (Sun et al., arXiv:1912.09220), perhaps of another process. H's binding to graphene is within 3% of a value inferred from its lifetime on graphite, and Si's bond in graphene's vacancy within 4% of its imaged length. Six of seven observed sites or moments are right. The exception is H on h-BN, which is seen on B in a thin film, and here rests unbonded. Nothing is checked for the chalcogenides, or for a barrier at a defect.", "known_errors": "The search can miss a lower path or minimum. Two random cases that were searched again, harder and from another seed, gave the same within 1 meV, which is too few to say how often. The cell's size is still untested for atoms. The other functionals are at the main one's lattice constant, so part of their spread is strain. In graphene and h-BN, RPBE gains about 0.8 eV for each Å by which the sheet's bonds lengthen in all, which can be most of a low barrier, and rev-vdW-DF2 a third of that. ", "definitions": "A minimum counts if the guest has pulled none of the sheet's atoms from its place and lies within 3.3 Å of the defect's axis, or else only where no other was found. A landing is the lowest such one that an atom dropped from that side relaxed into, which can lie within the sheet, or any lower one on the paths at over 0.5 Å from the middle on that side, if the way from there has the same top. A barrier is the path's top over that landing, so it leaves out the energy to get away again afterwards. The binding energy is the free atom's and the empty sheet's, less that of the deepest minimum that counts, which needn't lie on the path. A height is over the sheet's middle plane, as that lies about the atom. ", "doubts": ["Some of these results are doubtful; see the notes after them."], "empty_sheet": {"cell": "C70H4", "lattice_constant_A": 2.456, "faces_are_alike": true, "widest_straight_channel_radius_to_the_nuclei_A": 1.35, "buckling_A": 1.18, "cell_moment_muB": 0, "about": "It was relaxed from the lowest form that an earlier search, in our DFT code, had found from starts near the plain cut. One whose atoms have hopped to other sites could be lower.", "largest_move_as_the_opening_relaxed_A": 1.49}, "free_atom_moment_muB": {"r²SCAN+rVV10": 3.0, "HSE06+D3(BJ)": 3.0, "rev-vdW-DF2": 3.0, "RPBE+D3(0)": 3.0}, "outcome": "There is no barrier to give, as no path gave a reliable top.", "energies": {"binding_energy_eV": {"r²SCAN+rVV10": 1.66, "HSE06+D3(BJ)": 1.65, "rev-vdW-DF2": 1.91, "RPBE+D3(0)": 1.6}, "deepest_minimum_over_half_a_molecule_of_N₂_eV": {"r²SCAN+rVV10": 3.12, "HSE06+D3(BJ)": 3.22, "rev-vdW-DF2": 3.21, "RPBE+D3(0)": 3.43}, "deepest_minimum_over_an_adatom_on_the_perfect_sheet_eV": {"r²SCAN+rVV10": -1.2, "HSE06+D3(BJ)": -1.24, "rev-vdW-DF2": -1.13, "RPBE+D3(0)": -0.94}}, "lower_minimum_with_an_atom_of_the_sheet_out_of_its_place": {"under_the_deepest_that_counts_on_the_quicker_settings_eV": 2.43, "height_A": 0.48, "from_the_axis_A": 0.86, "nearest_neighbours_A": {"H": [1.02], "C": [1.42, 1.47]}, "sheet_bonds_opened": ["C–H from 1.08 to 2.05 Å"]}, "structures": {"about": "Cartesian positions in Å, from r²SCAN+rVV10, of the guest and then of 24 of the sheet's atoms about its way.", "cell": [[14.737, 0.0, 0.0], [-7.368, 12.762, 0.0], [0.0, 0.0, 14.0]], "empty": ["C -1.83 2.49 0.25", "C -0.62 1.86 0.59", "C 1.84 -3.91 -0.17", "C 0.62 -1.86 -0.59", "C 1.83 -2.49 -0.25", "C 1.92 0.40 0.59", "C 3.07 -0.34 0.25", "C 0.61 2.52 0.53", "C 1.87 1.79 0.53", "C 0.62 3.92 0.31", "C 3.05 -1.76 0.00", "C 4.30 0.36 0.17", "C 3.08 2.50 0.31", "C -3.08 -2.50 -0.31", "C -3.07 0.34 -0.25", "C -1.92 -0.40 -0.59", "C -3.05 1.76 0.00", "C -0.62 -3.92 -0.31", "C -1.87 -1.79 -0.53", "C -0.61 -2.52 -0.53", "H -1.03 0.14 -0.87", "H -0.64 0.82 0.87", "H 1.03 -0.14 0.87", "H 0.64 -0.82 -0.87"]}, "notes_on_the_results": {"doubts": ["At the landing from above the final single point has a moment of 1.0 μB, and the search had 3.0, so the structure may not be that state's own."]}, "run_times": ["r²SCAN+rVV10 relaxations of the perfect sheet's unit in VASP, at eight lattice constants (2 atoms): 292 s on 8 vCPUs (AMD EPYC).", "r²SCAN+rVV10 relaxation in VASP, with any trials of other spin states, 12 runs (74 to 75 atoms): 1,056 to 12,466 s each on 16 vCPUs (AMD EPYC, Intel Xeon).", "a search for resting places and paths, by the learned potential PET-MAD-S 1.6 (75 atoms): 675 s on 8 vCPUs (AMD EPYC).", "r²SCAN+rVV10 relaxation of one image across its path, in VASP, 19 runs (75 atoms): 953 to 7,219 s each on 16 vCPUs (AMD EPYC, Intel Xeon).", "r²SCAN+rVV10 search for a saddle in VASP, with the guest's vibrations and any trials of other spin states there, 3 runs (75 atoms): 3,183 to 9,163 s each on 16 vCPUs (AMD EPYC).", "r²SCAN+rVV10 search for a saddle in VASP, which didn't settle (75 atoms): 8,513 s on 16 vCPUs (Intel Xeon).", "r²SCAN+rVV10 search for the lowest crossing of two spin states, in VASP (75 atoms): 15,260 s on 16 vCPUs (AMD EPYC).", "single points in VASP, with any trials of other spin states, by r²SCAN+rVV10, rev-vdW-DF2, RPBE+D3(0), 3 runs (74 to 75 atoms): 4,827 to 12,226 s each on 16 vCPUs (AMD EPYC).", "single points in VASP, with any trials of other spin states, by r²SCAN+rVV10, HSE06+D3(BJ), 3 runs (74 to 75 atoms): 1,882 to 7,050 s each on 32 vCPUs (AMD EPYC).", "single points in VASP, with any trials of other spin states, by r²SCAN+rVV10 (74 atoms): 1,550 s on 16 vCPUs (AMD EPYC).", "the guest's vibrations by finite differences, in r²SCAN+rVV10, in VASP (75 atoms): 1,589 s on 16 vCPUs (AMD EPYC).", "single points in VASP, with any trials of other spin states, by r²SCAN+rVV10, rev-vdW-DF2, RPBE+D3(0), 2 runs (1 to 2 atoms): 185 to 362 s each on 8 vCPUs (AMD EPYC, Intel Xeon).", "single points in VASP, with any trials of other spin states, by r²SCAN+rVV10, HSE06+D3(BJ), 2 runs (1 to 2 atoms): 123 to 265 s each on 8 vCPUs (AMD EPYC, Intel Xeon).", "single points in VASP, with any trials of other spin states, by r²SCAN+rVV10 (1 atoms): 145 s on 8 vCPUs (AMD EPYC).", "r²SCAN+rVV10 relaxation in VASP, with any trials of other spin states (2 atoms): 235 s on 8 vCPUs (AMD EPYC)."]}